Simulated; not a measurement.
{"formula": "NiPt6Zn5", "space_group": "Immm", "property": "magnetic moments under pressure", "method": {"name": "r²SCAN, from cells of slightly less and more volume with the shape and atoms relaxed, at 0 K", "program": "dft", "known_error": "In our tests of r²SCAN on three strongly magnetic metals, the net moment's fall with pressure was within 12% of the measured one in two of them, but three times too small in YFe₂, and in 29 crystals whose d ln m/d ln V was 1 or more, another meta-GGA found no magnetic order in half, and typically differed by a factor of two in the rest."}, "notes": ["The values leave out spin–orbit coupling.", "The remaining notes are on the crystal's structure and ground state.", "A non-collinear magnetic order, of which none was calculated, may be lower.", "r²SCAN can give a metal moments that are too large, or that the real one lacks, and can choose the wrong order."], "caution": "Some of these results are doubtful; see the notes after them.", "structure": {"cell": {"a": 4.009, "b": 6.98, "c": 11.996}, "sites": [["Ni", "2a", 0, 0, 0], ["Pt", "4h", 0, 0.2508, 0.5], ["Pt", "8l", 0, 0.2492, 0.1664], ["Zn", "2d", 0.5, 0, 0.5], ["Zn", "4i", 0, 0, 0.3336], ["Zn", "4j", 0.5, 0, 0.1627]], "relaxed_in": "r²SCAN", "starting_structure": "a calculated one from the Alexandria database"}, "values": {"log_moment_slope_with_log_volume": null, "hydrostatic_bulk_modulus_GPa": 197}, "ground_state": {"method": "r²SCAN", "program": "dft", "energy_above_hull_meV_per_atom": 6, "magnetic_order": "antiferromagnetic", "kind_of_order_is_decided_in_this_method": false}, "notes_on_the_results": {"notes": ["With 2% less and more volume (steps of 0.02 in ln V), and the shape and atoms relaxed, in the same magnetic order, the pressure changes by +4.17 and −3.71 GPa, which is a bulk modulus of 197 GPa. Each 1% of volume changes a by 0.29%, b by 0.43% and c by 0.29%.", "The integral of the spin density's size, which is 0.10 μB per atom, changes by −3.46% when squeezed and by +7.00% when stretched. Those make no single slope, as where the spin state changes. The squeezed side alone gives a d ln m/d ln V of 1.73 and the stretched side 3.50, and neither counts as a result.", "The remaining notes are on the crystal's structure and ground state.", "The magnetic order is undecided, since the lowest states are too close to rank with confidence."]}, "run_times": {"this_property": ["r²SCAN relaxation in a fixed cell, 9 runs (24 atoms, 294 k-points, spin-polarised): from 2.5 min (2 steps) to 12 min (7 steps) on 16 vCPUs (Intel Xeon), summing to 44 min."]}}